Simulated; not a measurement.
{"formula": "CdTcCl6", "space_group": "P-31m", "property": "altermagnetism and spin splitting", "method": {"name": "r²SCAN+rVV10", "program": "dft", "known_error": "Its classing of a given order agreed with a second analysis for all 137 antiferromagnets in our tests, so it is as sure as the calculated order and structure."}, "notes": ["These values belong to the calculated collinear order, which may well not be the real one, and another order would have others.", "The remaining notes are on the crystal's structure and ground state.", "Without a U, the gap in r²SCAN+rVV10 of a compound with moments on an open d shell can be several times too narrow.", "r²SCAN+rVV10 can choose the wrong magnetic order, or give one to a crystal that really has none."], "values": {"is_altermagnet": false, "largest_spin_moment_within_a_sphere_μB": 2.07}, "structure": {"cell": {"a": 6.15, "c": 6.42}, "sites": [["Cd", "1a", 0, 0, 0], ["Tc", "1b", 0, 0, 0.5], ["Cl", "6k", 0.311, 0, 0.2814]], "relaxed_in": "r²SCAN+rVV10", "starting_structure": "a calculated one from the Alexandria database"}, "ground_state": {"method": "r²SCAN+rVV10", "program": "dft", "energy_above_hull_meV_per_atom": 43, "magnetic_order": "antiferromagnetic"}, "notes_on_the_results": {"notes": ["In the calculated order, spins are opposed in 2/3 of the Tc–Tc pairs at 6.15 Å and in all at 6.42 Å. The real crystal's pattern can be another.", "It isn't an altermagnet, since a translation takes one spin's atoms to the other's, which makes the two spins' bands the same at every k-point. None of the orders that were searched is one.", "The remaining notes are on the crystal's structure and ground state.", "The crystal's relaxation began in space group C2/m with 8 atoms in the primitive cell, and ended within 0.03 Å of the higher symmetry of space group P-31m."]}}